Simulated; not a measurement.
{"formula": "LiH", "space_group": "Fm-3m", "property": "point defect", "of": {"defect": "Cu on Li's site"}, "method": {"name": "HSE06 supercell at one k-point, with the atoms held where r²SCAN left them after a search in PBEsol, and corrected for its size", "program": "VASP 6.6.1, with our DFT code for the band gap and the permittivities, and pydefect 0.10.1 for the correction", "known_error": "Twelve levels of V to Ni in five semiconductors, none an oxide or halide, lay 0.2 eV too near the valence band on average and up to 0.75."}, "notes": ["VASP then ran HSE06 on five of the defect's structures and on the perfect cell, with the atoms held. Those are the states that were stable in r²SCAN or might become so, with any other spin that lay lowest in PBEsol but that neither of the two could hold, and the hybrid hasn't tested any other charge. The valence-band top is the perfect cell's highest level, moved by r²SCAN's step from its k-point to the true top, and the gap of 4.0 eV is HSE06's by our DFT code.", "Where Cu has a partly filled d or f shell, its levels are less sure, since its structures and spins come from semilocal functionals, and a hybrid too can misplace such a shell.", "Each charge's spin was chosen at a k-point that splits degenerate levels, and in PBEsol unless another came close there, so a higher one may be the true one. An electron that might trap itself beside it wasn't sought. Only the nearest neighbours are listed, so longer bonds may be left out.", "The remaining notes are on the crystal's structure and ground state.", "The gap in r²SCAN is typically 20 to 30% too narrow, by our tests."], "caution": "Some of these results are doubtful; see the notes after them.", "values": {"host_band_gap_eV": 3.97, "stable_charges": [2, 1, 0], "transition_levels": [{"charges": "+2/+1", "above_valence_band_eV": 0.65, "below_conduction_band_eV": 3.32}, {"charges": "+1/0", "above_valence_band_eV": 1.39, "below_conduction_band_eV": 2.58}]}, "structure": {"cell": {"a": 4.005}, "sites": [["Li", "4a", 0, 0, 0], ["H", "4b", 0.5, 0.5, 0.5]], "relaxed_in": "r²SCAN", "starting_structure": "a measured one, of the deuterated compound, from the Crystallography Open Database"}, "ground_state": {"method": "r²SCAN", "program": "our DFT code", "energy_above_hull_meV_per_atom": 0, "magnetic_order": "none"}, "notes_on_the_results": {"notes": ["Charges from +4 to −2 were calculated, in a supercell of 96 atoms whose images lie 9.8 Å apart. There, at one mean-value k-point, away from Γ, VASP relaxed 22 defect structures with PBEsol, and then, with r²SCAN, the best at each charge that the defect held. A relaxation stops, often at its first step in the second functional, once it is predicted to gain under 4 meV more in the first or 8 meV in the second, and that gain is counted. One that runs out of steps may have up to 50 meV left. The size correction (after Kumagai and Oba) uses a static permittivity of 13.4.", "As the Fermi level rises through the gap, the defect's charge goes from +2 to +1, then 0. (+2/+1) lies 0.65 eV above the valence-band top and 3.32 eV below the conduction-band bottom. (+1/0) lies 1.39 eV above the valence-band top and 2.58 eV below the conduction-band bottom. No negative state was found to be stable in the gap.", "Counting from the valence-band top, the study from r²SCAN's energies, in the same gap, has (+3/+2) at 0.04 eV; (+2/+1) at 0.84 eV; (+1/0) at 1.57 eV.", "At a charge of 0, it has 6 H at 1.85 to 1.92 Å, where Li had 6 H at 2.00 Å. At a charge of +1, with one unpaired electron and 63% of the atoms' spin on one Cu, it has 6 H at 1.68 to 2.05 Å, where Li had 6 H at 2.00 Å. At a charge of +2, it has 6 H at 1.51 to 2.12 Å, where Li had 6 H at 2.00 Å.", "HSE06 often makes so wide a gap too narrow, by a few tenths of an eV or, in the widest, by over 2 eV, so levels may lie further from one edge or both than is given, and one just inside the true gap may be missed.", "The remaining notes are on the crystal's structure and ground state.", "Its volume ends 5% smaller than in the measured structure from which it began, which is beyond the usual error."]}, "run_times": {"this_property": ["Our DFT code, r²SCAN single point (2 atoms, 8×8×8 k-mesh): 3 s on 4 vCPUs (Intel Xeon).", "Our DFT code, HSE06 single point with band energies (2 atoms, 7×7×7 k-mesh, bands at 1 k-point): 3 s on 16 vCPUs (Intel Xeon).", "Our DFT code, r²SCAN single point with band energies (2 atoms, 10×10×10 k-mesh, bands at 4 k-points): 3 s on 4 vCPUs (Intel Xeon).", "Our DFT code, r²SCAN DFPT Γ-point phonons, permittivity and Born charges with their ground state (2 atoms, 8×8×8 k-mesh, 12×12×12 k-mesh for the density and further k-points of its own for the field's response): 8 s on 4 vCPUs (Intel Xeon).", "pydefect, finite-size charge corrections, 27 runs: 2 to 3 s each on 4 vCPUs (Intel Xeon), summing to 57 s.", "Its runs, timed or not, include those on the perfect crystal, and the semilocal search for the defect's structures."]}}